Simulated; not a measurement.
{"material": "GeH on PtSTe", "family": "stacked monolayers of unlike semiconductors", "design": {"first": "PtSTe", "second": "GeH"}, "what": "The band offsets of one monolayer on another. The barrier for an electron is the second sheet's conduction edge less the first's, and for a hole the first's valence edge less the second's. Where a sheet's two faces are of different elements, the one named last faces the other sheet. A polar sheet's free structure may be given either way up. No sheet's stability was tested. Structures are Cartesian, in Å.", "method": "Each free sheet is relaxed in r²SCAN+rVV10 within its structure type, after a rough relaxation in PBEsol. Its band edges against the vacuum are HSE06's, with r²SCAN's shift by spin–orbit coupling. A slightly strained common cell, relaxed in r²SCAN+rVV10, adds the dipole that joining makes. It stands for a twisted or incommensurate stack, on which the spacing and binding depend. The sheets' mixing of states and screening of each other are left out, as are excitons, and an alloy is one ordered cell. All is in VASP, without spin polarisation.", "check_against_measurements": {"summary": "No barrier for electrons was scored against a measurement in this family. Five between dichalcogenides of Mo, W or Pt were missed by 0.07 eV on average (Baranowski 2017, Li 2021, Catanzaro 2023, Zhao 2024, Zhang 2025). The one that was found for another sheet, from MoS₂ into BN, is converted from two measurements for holes that disagree (Xing 2020, Huberich 2026), and the calculation is 1.3 eV under their mean. The barrier for holes failed its check, mostly through doubtful measurements that it missed by up to 2.8 eV, as from WSe₂ into SnS₂ (Zribi 2019). It was 0.4 to 0.5 eV too small into BN from three dichalcogenides (Ulstrup 2019, Sushko 2020, Magorrian 2022), and 0.4 too large from MoSe₂ into PbI₂ (Xiao 2020). From WS₂ into GaS it is 0.97 eV, against 0.58 for stoichiometric GaS and 0.92 for a sulphur-poor film (Lu 2021). The least change below is a guess from those misses. No binding energy was checked.", "properties": {"barrier for electrons": {"bar": "unchecked", "least_change_taken_as_resolved": "0.6 eV"}}, "failed": {"barrier for holes": "an error in a change of 1.12 eV, against a bar of 0.35 and 1.07 for predicting no change, mostly through three doubtful measurements among nine"}}, "caution": "Some of these results are doubtful; see the notes after them.", "first": {"name": "PtSTe", "formula": "PtTeS", "structure_type": "octahedra, like CdI₂", "edges_against_the_facing_vacuum_eV": {"r2SCAN": {"valence": -4.989, "conduction": -3.911}, "HSE06": {"valence": -5.158, "conduction": -3.717}, "HSE06_with_spin_orbit_shift": {"valence": -4.976, "conduction": -3.746}}, "edges_in_this_cell's_zone": ["Γ", "K"], "gap_eV": 1.23, "least_direct_gap_eV": 1.786, "vacuum_rise_from_far_to_facing_side_eV": -1.621, "before_relaxing": {"symbols": ["S", "Pt", "Te"], "cell": [[3.4463, 0.0, 0.0], [-1.72315, 2.984583, 0.0], [0.0, 0.0, 17.243592]], "positions": [[-0.0, 1.989722, 7.0], [0.0, 0.0, 8.359818], [1.72315, 0.994861, 10.243592]]}, "relaxed": {"symbols": ["S", "Pt", "Te"], "cell": [[3.755893, 0.0, 0.0], [-1.877947, 3.252699, 0.0], [0.0, 0.0, 16.6527]], "positions": [[-0.0, 2.168466, 7.0], [-0.0, 0.0, 8.208981], [1.877947, 1.084233, 9.6527]]}}, "second": {"name": "GeH", "formula": "GeH", "structure_type": "a honeycomb capped on both sides", "edges_against_the_facing_vacuum_eV": {"r2SCAN": {"valence": -5.007, "conduction": -3.434}, "HSE06": {"valence": -5.224, "conduction": -3.176}, "HSE06_with_spin_orbit_shift": {"valence": -5.13, "conduction": -3.178}}, "edges_in_this_cell's_zone": ["Γ", "Γ"], "gap_eV": 1.952, "least_direct_gap_eV": 1.952, "vacuum_rise_from_far_to_facing_side_eV": -0.0, "before_relaxing": {"symbols": ["H", "Ge", "Ge", "H"], "cell": [[4.008, 0.0, 0.0], [-2.004, 3.47103, 0.0], [0.0, 0.0, 17.656641]], "positions": [[0.0, 0.0, 7.0], [0.0, 0.0, 8.51], [-0.0, 2.31402, 9.146641], [-0.0, 2.31402, 10.656641]]}, "relaxed": {"symbols": ["H", "Ge", "Ge", "H"], "cell": [[3.999243, 0.0, 0.0], [-1.999622, 3.463446, 0.0], [0.0, 0.0, 17.814581]], "positions": [[0.0, 0.0, 7.0], [0.0, 0.0, 8.537005], [0.0, 2.308964, 9.277576], [0.0, 2.308964, 10.814581]]}}, "alignment": "type I, with both carriers lowest in PtSTe", "barriers_from_first_into_second_eV": {"electron": 0.556, "hole": 0.166}, "stack": {"principal_strains": [[0.0116, 0.0116], [-0.0112, -0.0112]], "spacing_A": 2.867, "rigid_binding_meV_per_A2": 8.97, "rise_of_second_sheet_by_the_dipole_eV": -0.013, "before_relaxing": {"symbols": ["S", "Pt", "Te", "S", "Pt", "Te", "S", "Pt", "Te", "S", "Pt", "Te", "S", "Pt", "Te", "S", "Pt", "Te", "S", "Pt", "Te", "S", "Pt", "Te", "S", "Pt", "Te", "S", "Pt", "Te", "S", "Pt", "Te", "S", "Pt", "Te", "S", "Pt", "Te", "H", "Ge", "Ge", "H", "H", "Ge", "Ge", "H", "H", "Ge", "Ge", "H", "H", "Ge", "Ge", "H", "H", "Ge", "Ge", "H", "H", "Ge", "Ge", "H", "H", "Ge", "Ge", "H", "H", "Ge", "Ge", "H", "H", "Ge", "Ge", "H", "H", "Ge", "Ge", "H", "H", "Ge", "Ge", "H", "H", "Ge", "Ge", "H"], "cell": [[13.698811, 0.0, 0.0], [-6.849407, 11.863519, 0.0], [0.0, 0.0, 23.338281]], "positions": [[-1.580633, 9.429976, 7.0], [-3.161265, 10.95094, 8.208981], [-3.688143, 8.82159, 9.6527], [2.107509, 8.517398, 7.0], [0.526877, 10.038362, 8.208981], [-1e-06, 7.909012, 9.6527], [5.79565, 7.604819, 7.0], [4.215018, 9.125784, 8.208981], [3.688141, 6.996434, 9.6527], [9.483792, 6.692241, 7.0], [7.90316, 8.213205, 8.208981], [7.376282, 6.083855, 9.6527], [-0.526878, 5.779663, 7.0], [-2.10751, 7.300627, 8.208981], [-2.634388, 5.171277, 9.6527], [3.161264, 4.867084, 7.0], [1.580632, 6.388048, 8.208981], [1.053754, 4.258698, 9.6527], [6.849405, 3.954506, 7.0], [5.268773, 5.47547, 8.208981], [4.741896, 3.34612, 9.6527], [10.537547, 3.041928, 7.0], [8.956915, 4.562892, 8.208981], [8.430037, 2.433542, 9.6527], [0.526877, 2.129349, 7.0], [-1.053755, 3.650313, 8.208981], [12.118179, 1.520963, 9.6527], [4.215019, 1.216771, 7.0], [2.634387, 2.737735, 8.208981], [2.107509, 0.608385, 9.6527], [7.90316, 0.304193, 7.0], [6.322528, 1.825157, 8.208981], [-1.053756, 11.559325, 9.6527], [4.741895, 11.255133, 7.0], [10.01067, 0.912578, 8.208981], [2.634386, 10.646747, 9.6527], [-5.268775, 10.342554, 7.0], [0.0, 0.0, 8.208981], [6.322527, 9.734169, 9.6527], [10.584108, 2.147253, 16.338281], [10.584108, 2.147253, 14.801276], [9.442541, 0.17, 14.060705], [9.442541, 0.17, 12.5237], [7.159405, 8.079012, 16.338281], [7.159405, 8.079012, 14.801276], [6.017837, 6.101759, 14.060705], [6.017837, 6.101759, 12.5237], [7.159405, 4.124506, 16.338281], [7.159405, 4.124506, 14.801276], [6.017838, 2.147253, 14.060705], [6.017838, 2.147253, 12.5237], [7.159406, 0.17, 16.338281], [7.159406, 0.17, 14.801276], [-0.831569, 10.056266, 14.060705], [-0.831569, 10.056266, 12.5237], [3.734702, 10.056265, 16.338281], [3.734702, 10.056265, 14.801276], [2.593134, 8.079013, 14.060705], [2.593134, 8.079013, 12.5237], [3.734702, 6.101759, 16.338281], [3.734702, 6.101759, 14.801276], [2.593135, 4.124506, 14.060705], [2.593135, 4.124506, 12.5237], [3.734703, 2.147253, 16.338281], [3.734703, 2.147253, 14.801276], [2.593135, 0.17, 14.060705], [2.593135, 0.17, 12.5237], [0.309999, 8.079012, 16.338281], [0.309999, 8.079012, 14.801276], [-0.831568, 6.101759, 14.060705], [-0.831568, 6.101759, 12.5237], [0.31, 4.124506, 16.338281], [0.31, 4.124506, 14.801276], [-0.831568, 2.147253, 14.060705], [-0.831568, 2.147253, 12.5237], [0.31, 0.17, 16.338281], [0.31, 0.17, 14.801276], [6.017837, 10.056266, 14.060705], [6.017837, 10.056266, 12.5237], [-3.114704, 10.056265, 16.338281], [-3.114704, 10.056265, 14.801276], [-4.256271, 8.079013, 14.060705], [-4.256271, 8.079013, 12.5237], [-3.114703, 6.101759, 16.338281], [-3.114703, 6.101759, 14.801276], [9.44254, 4.124506, 14.060705], [9.44254, 4.124506, 12.5237]]}, "relaxed": {"symbols": ["S", "Pt", "Te", "S", "Pt", "Te", "S", "Pt", "Te", "S", "Pt", "Te", "S", "Pt", "Te", "S", "Pt", "Te", "S", "Pt", "Te", "S", "Pt", "Te", "S", "Pt", "Te", "S", "Pt", "Te", "S", "Pt", "Te", "S", "Pt", "Te", "S", "Pt", "Te", "H", "Ge", "Ge", "H", "H", "Ge", "Ge", "H", "H", "Ge", "Ge", "H", "H", "Ge", "Ge", "H", "H", "Ge", "Ge", "H", "H", "Ge", "Ge", "H", "H", "Ge", "Ge", "H", "H", "Ge", "Ge", "H", "H", "Ge", "Ge", "H", "H", "Ge", "Ge", "H", "H", "Ge", "Ge", "H", "H", "Ge", "Ge", "H"], "cell": [[13.698811, 0.0, 0.0], [-6.849407, 11.863519, 0.0], [0.0, 0.0, 23.299149]], "positions": [[-1.581023, 9.429928, 7.001547], [-3.161207, 10.952011, 8.191797], [-3.685748, 8.825387, 9.603388], [2.105549, 8.516576, 7.001965], [0.525741, 10.038139, 8.195961], [-5.5e-05, 7.909955, 9.61318], [5.79643, 7.603775, 7.000912], [4.213439, 9.12416, 8.192725], [3.690341, 6.993439, 9.610808], [9.48445, 6.689857, 7.001129], [7.904116, 8.211153, 8.191092], [7.380144, 6.082644, 9.609189], [-0.527654, 5.779376, 7.001961], [-2.1075, 7.299804, 8.195601], [-2.635709, 5.170417, 9.612412], [3.16205, 4.868487, 7.001703], [1.579838, 6.387771, 8.196752], [1.049827, 4.258252, 9.610618], [6.849497, 3.95437, 7.004213], [5.268458, 5.475197, 8.195833], [4.741094, 3.347198, 9.612219], [10.535823, 3.040156, 7.001129], [8.957018, 4.562002, 8.195681], [8.428508, 2.432281, 9.613564], [0.526365, 2.129053, 7.000697], [-1.055104, 3.650203, 8.194515], [12.112224, 1.517102, 9.603603], [4.214574, 1.219027, 7.000851], [2.634368, 2.739787, 8.193142], [2.103641, 0.611932, 9.599194], [7.900296, 0.304373, 7.001251], [6.32195, 1.825526, 8.195791], [-1.055044, 11.563621, 9.610592], [4.740048, 11.254756, 7.00028], [10.007672, 0.911972, 8.193296], [2.633224, 10.643462, 9.609014], [-5.269887, 10.342468, 7.0], [-0.001611, 7.3e-05, 8.188261], [6.324512, 9.730915, 9.596682], [10.583562, 2.147585, 16.297946], [10.586298, 2.148272, 14.762803], [9.444699, 0.172447, 14.010905], [9.442175, 0.172579, 12.474198], [7.158231, 8.078199, 16.298733], [7.16065, 8.079724, 14.764045], [6.017801, 6.102632, 14.011029], [6.014, 6.101325, 12.4744], [7.158628, 4.124223, 16.297489], [7.160995, 4.125077, 14.762006], [6.020254, 2.147154, 14.009216], [6.018271, 2.14578, 12.472077], [7.158739, 0.16937, 16.297696], [7.161287, 0.170438, 14.762402], [-0.829542, 10.055534, 14.010785], [-0.831799, 10.053847, 12.47382], [3.732849, 10.056073, 16.298551], [3.736316, 10.057347, 14.763826], [2.594024, 8.080797, 14.010852], [2.590814, 8.080215, 12.473737], [3.733309, 6.101778, 16.297998], [3.736209, 6.102561, 14.762971], [2.596056, 4.125086, 14.010748], [2.594179, 4.124057, 12.473714], [3.734533, 2.147423, 16.298163], [3.736824, 2.147475, 14.763145], [2.596529, 0.169102, 14.015304], [2.595031, 0.167304, 12.48018], [0.309283, 8.078341, 16.298008], [0.311701, 8.079452, 14.763042], [-0.829472, 6.102251, 14.010031], [-0.831921, 6.101223, 12.472577], [0.309903, 4.125202, 16.298225], [0.312306, 4.12529, 14.763379], [-0.827764, 2.149527, 14.013485], [-0.829425, 2.149577, 12.47756], [0.309578, 0.170359, 16.299149], [0.312191, 0.17071, 14.764705], [6.018686, 10.058382, 14.016423], [6.015274, 10.057975, 12.481702], [-3.114625, 10.055003, 16.298675], [-3.112904, 10.056167, 14.763996], [-4.255855, 8.078043, 14.013714], [-4.259309, 8.075945, 12.477902], [-3.114796, 6.101054, 16.298054], [-3.112987, 6.102152, 14.763022], [9.444115, 4.125659, 14.009413], [9.441215, 4.124891, 12.472216]]}}, "notes_on_the_results": {"warnings": ["One barrier is too near zero for this method to settle the type of alignment."]}, "run_times": ["r²SCAN+rVV10 relaxation of a free sheet in VASP, on 8×8 k-points, 2 runs (3 to 4 atoms): 182 to 341 s each on 16 vCPUs (Intel Xeon).", "r²SCAN and HSE06 bands of a free sheet in VASP, on 12×12 k-points, 2 runs (3 to 4 atoms): 106 to 122 s each on 16 vCPUs (AMD EPYC).", "r²SCAN bands of a free sheet with spin–orbit coupling in VASP, on 24×24 k-points, 2 runs (3 to 4 atoms): 206 to 219 s each on 16 vCPUs (AMD EPYC, Intel Xeon).", "r²SCAN+rVV10 search for the stack's spacing in VASP, on 2×2 k-points (87 atoms): 479 s on 60 vCPUs (Intel Xeon).", "r²SCAN+rVV10 relaxation of the stack in VASP, on 2×2 k-points (87 atoms): 1,674 s on 60 vCPUs (AMD EPYC).", "r²SCAN+rVV10 energy and dipole of the stack in VASP, on 2×2 k-points (87 atoms): 755 s on 60 vCPUs (AMD EPYC).", "r²SCAN+rVV10 energy and dipole of the stack's lower sheet in VASP, on 2×2 k-points (39 atoms): 264 s on 60 vCPUs (Intel Xeon).", "r²SCAN+rVV10 energy and dipole of the stack's upper sheet in VASP, on 2×2 k-points (48 atoms): 634 s on 60 vCPUs (AMD EPYC)."]}